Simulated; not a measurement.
{"subject": "Diffusion of one Pt adatom on Mo(110)", "series": ["Adatoms on Mo(110), in which the adatom changes", "Pt adatoms on metals' bcc (110) faces, in which the substrate's metal changes"], "substrate": "The cell has Mo₆₄ and one adatom, in 10.89 × 10.89 Å at 109°, and is 22.2 Å high. It was cut from the bcc crystal (a = 3.143 Å in r²SCAN+rVV10), with close-packed rows along x, and its lowest 32 atoms are held. The clean slab was relaxed in each semilocal method, also from one random shake, which found nothing lower by over 0.02 eV. No other reconstruction was tried, whatever the real face does.", "method": {"r²SCAN+rVV10": "Plane-wave PAW in the DFT code, with a cutoff of 570 eV (the middle of a smooth one), 3 × 3 k-points centred on Γ, Gaussian smearing of 0.15 eV extrapolated to zero, and a dipole correction. Sites and saddles were run without spin, unless a test of each found a lower magnetic state. Each site and saddle is converged to 0.03 eV/Å on DFT's own forces, and each saddle's DFT curvature along its path is negative or nearly zero, unless a doubt says otherwise. Forces had an SCF tolerance of 1e-6 eV an atom, which is looser than the default. Each energy had the default, and the program's search for lower electronic states.", "PBEsol": "Converged in the same way at its own lattice constant (-0.4%), with a cutoff of 420 eV. Its points began at r²SCAN+rVV10's, and it had no search of its own for other sites or paths.", "RPBE": "Converged in the same way at its own lattice constant (+1.0%), with a cutoff of 420 eV. Its points began at r²SCAN+rVV10's, and it had no search of its own for other sites or paths.", "search": "The learned potential PET-MAD-S v1.6.0 and then PET-OMAD-S v1.0.0, corrected to this case's 10 r²SCAN+rVV10 points, proposed the structures. From 6 unlike places it found 1 site and traced 2 paths between sites, and 2 exchanges with one surface atom, of which DFT followed the lowest if it came within about 0.6 eV of the hops. Every energy here is DFT's, but which sites a saddle joins, and the stability of each point in other directions, rest on that corrected potential. An exchange that DFT didn't follow can still end far below the adatom's lowest site.", "left_out": "The energies have no zero-point or thermal part, and no spin–orbit coupling. The cell is neutral, and the surface has no defects but those named."}, "known_errors": ["Against 87 measured barriers on flat faces, mostly of metals, r²SCAN+rVV10's median error is 26% (0.08 eV), more often too high than too low, which misses our mark of 20%. Between cases that share an adatom or a substrate and differ by over 0.1 eV, it has the right order in 169 of 186 pairs, with a mean error of 47% of the mean difference. The measurements have errors too, and those of different laboratories sometimes differ severalfold. On the 67 that all three have, the median errors are 25% in r²SCAN+rVV10, 26% in PBEsol and 19% in RPBE.", "Against 26 measured adsorption energies of metal atoms, nearly all on metals, r²SCAN+rVV10's median error is 26% (0.53 eV; always guessing the measured median gives 15%), and it binds too strongly in 21. That misses our mark of 10%.", "A harder search from other starts, begun on another potential, was made for 24 random cases of this sort. It changed none of 31 barriers by over 0.03 eV, and 2 more had a value in only one of the searches. Rearranged structures are only met by chance, and it met one over 0.1 eV below the usual search's lowest in 1 of those cases. In one its lowest site was 1.6 eV (20%) higher.", "In 15 random cases on flat metals, two more layers with a finer k-mesh and more vacuum changed barriers by a mean of 0.01 eV (2% of their mean size) and at most 0.03 eV, and adsorption energies by a mean of 0.04 eV (1% or less of their mean size) and at most 0.14 eV. In 1 case the larger cell gave no barrier. In one more the two cells' lowest sites were unlike structures, 2.8 eV apart.", "In 11 random cases on flat metals, a wider cell changed barriers by a mean of 0.01 eV (3% of their mean size) and at most 0.07 eV, and adsorption energies by a mean of 0.04 eV (1% of their mean size) and at most 0.11 eV. In one more the two cells' lowest sites were unlike structures, 1.1 eV apart."], "meanings": "An adsorption energy is from the clean slab and the free atom, and is negative where the atom binds. A barrier for hopping is the highest saddle on the lowest route that was found from the adatom's lowest site to a copy of it, less that site's energy. A structure counts as rearranged, and not as a site, if an atom of the slab has left its place, or if the adatom lies over 2 Å below where it would touch the slab from above (by covalent radii).", "energies_eV": {"barrier for hopping, in the easiest direction": {"r²SCAN+rVV10": 0.583, "PBEsol": 0.586, "RPBE": 0.5}, "adsorption energy": {"r²SCAN+rVV10": -6.681, "PBEsol": -6.913, "RPBE": -5.699}}, "agreement_between_methods": ["The barrier for hopping spans 0.086 eV among these 3 methods, or 15% of their mean size.", "The adsorption energy spans 1.214 eV among these 3 methods, or 19% of their mean size.", "They agree on the sign of each energy that more than one of them gives."], "rates_per_second": {"about": "At 25, 100, 250 and 400 °C, for crossing one copy of that saddle from the site that its barrier counts from, by transition-state theory with no tunnelling or recrossing. Every method takes r²SCAN+rVV10's prefactors, which treat the adatom alone, on a held slab, as a quantum harmonic oscillator. The prefactors haven't been checked against measurements, and an error of 0.1 eV in a barrier changes a rate 49-fold at 25 °C and 5.6-fold at 400 °C.", "hopping, in the easiest direction": {"prefactor": "1.0e12, 1.0e12, 1.0e12, 1.0e12 (from vibrations of 1.0, 2.5 and 4.3 THz at the site, and 2.5 and 4.4 THz across the saddle)", "r²SCAN+rVV10": "1.4e2, 1.3e4, 2.4e6, 4.3e7", "PBEsol": "1.2e2, 1.2e4, 2.3e6, 4.1e7", "RPBE": "3.5e3, 1.8e5, 1.5e7, 1.8e8", "fastest_over_slowest": "28, 15, 6.7, 4.4"}}, "routes_in_r²SCAN+rVV10": {"barrier for hopping, in the easiest direction": "Routes of this height span the whole plane. On the corrected potential one of them has 1 move, of 2.7 Å, and advances by (0.9, -2.6) Å."}, "sites_and_saddles_in_r²SCAN+rVV10": {"lowest site": {"place": "a long bridge (the lattice's own site)", "nearest_neighbours_A": "1 Mo at 2.51, 1 Mo at 2.52, 2 Mo at 2.87", "height_over_the_clean_slab's_outermost_atom_A": 1.89, "most_displaced_atom_of_the_slab": "Mo, by 0.11 Å", "adatom's_Bader_charge_e": -0.81, "adatom's_Hirshfeld_moment_muB": 0.0, "change_in_the_work_function_eV": -0.12, "atoms_around_the_adatom_A": "Pt 0.00 0.00 0.00; Mo 0.97 1.38 -1.87; Mo -0.97 -1.37 -1.87; Mo 1.80 -1.27 -1.83; Mo -1.80 1.28 -1.83; Mo 0.00 0.00 -4.01"}, "saddle of the hop": {"energy_over_the_lowest_site_eV": 0.583, "place": "a short bridge", "nearest_neighbours_A": "2 Mo at 2.46", "height_over_the_clean_slab's_outermost_atom_A": 1.97, "most_displaced_atom_of_the_slab": "Mo, by 0.12 Å", "adatom's_Bader_charge_e": -0.79, "adatom's_Hirshfeld_moment_muB": 0.0, "change_in_the_work_function_eV": -0.07, "adatom's_rough_share_of_the_motion_along_the_path": 0.94, "atoms_around_the_adatom_A": "Pt 0.00 0.00 0.00; Mo -0.50 1.40 -1.97; Mo 0.50 -1.40 -1.97; Mo -2.26 -1.27 -1.92; Mo 2.26 1.27 -1.92; Mo -3.18 1.29 -1.94; Mo 3.18 -1.29 -1.94"}}, "clean_surface": {"work_function_eV": {"r²SCAN+rVV10": 4.75, "PBEsol": 4.72, "RPBE": 4.43}, "top_layer's_d_band_centre_from_the_Fermi_level_eV": {"r²SCAN+rVV10": {"Mo": -0.22}}}, "free_atom": {"moment_muB": {"r²SCAN+rVV10": 2.0, "PBEsol": 2.0, "RPBE": 2.0}, "has_fractional_occupations_in": ["PBEsol"]}, "run_times": ["r²SCAN+rVV10 relaxation of a bulk metal in the DFT code (1 atoms): 9 s on 8 vCPUs (AMD EPYC).", "r²SCAN+rVV10 relaxation of a clean slab (64 atoms): 388 s on 16 vCPUs (AMD EPYC).", "search for sites and paths on the learned potential PET-MAD-S v1.6.0 (65 atoms): 119 s on 8 vCPUs (Intel Xeon).", "r²SCAN+rVV10 single points that steer the search in the DFT code, 3 runs (65 atoms): 46 to 510 s each on 16 vCPUs (AMD EPYC, Intel Xeon).", "search for sites and paths on the learned potential PET-OMAD-S v1.0.0, corrected to the DFT points so far, 2 runs (65 atoms): 156 to 222 s each on 8 vCPUs (AMD EPYC).", "r²SCAN+rVV10 points that settle a minimum, and its search for lower states, in the DFT code (65 atoms): 1,155 s on 16 vCPUs (Intel Xeon).", "r²SCAN+rVV10 points that settle a saddle, and its search for lower states, in the DFT code (65 atoms): 684 s on 16 vCPUs (AMD EPYC).", "r²SCAN+rVV10 single point of a clean slab, with the search for lower states, in the DFT code (64 atoms): 1,102 s on 16 vCPUs (Intel Xeon).", "r²SCAN+rVV10 states of a free atom in the DFT code (1 atoms): 323 s on 8 vCPUs (AMD EPYC).", "r²SCAN+rVV10 single points for the adatom's vibrations in the DFT code, 2 runs (65 atoms): 260 to 849 s each on 16 vCPUs (AMD EPYC, AMD EPYC 9755).", "PBEsol relaxation of a bulk metal in the DFT code (1 atoms): 7 s on 8 vCPUs (AMD EPYC).", "PBEsol relaxation of a clean slab, 2 runs (64 atoms): 19 to 195 s each on 16 vCPUs (AMD EPYC).", "PBEsol single point of a clean slab, with the search for lower states, in the DFT code (64 atoms): 199 s on 16 vCPUs (AMD EPYC).", "PBEsol states of a free atom in the DFT code (1 atoms): 16 s on 8 vCPUs (AMD EPYC).", "PBEsol points that settle a minimum, and its search for lower states, in the DFT code (65 atoms): 411 s on 16 vCPUs (Intel Xeon Platinum 8488C).", "PBEsol points that settle a saddle, and its search for lower states, in the DFT code (65 atoms): 259 s on 16 vCPUs (AMD EPYC).", "RPBE relaxation of a bulk metal in the DFT code (1 atoms): 7 s on 8 vCPUs (AMD EPYC).", "RPBE relaxation of a clean slab, 2 runs (64 atoms): 21 to 323 s each on 16 vCPUs (AMD EPYC).", "RPBE single point of a clean slab, with the search for lower states, in the DFT code (64 atoms): 215 s on 16 vCPUs (AMD EPYC).", "RPBE states of a free atom in the DFT code (1 atoms): 24 s on 8 vCPUs (AMD EPYC).", "RPBE points that settle a minimum, and its search for lower states, in the DFT code (65 atoms): 543 s on 16 vCPUs (AMD EPYC 9755).", "RPBE points that settle a saddle, and its search for lower states, in the DFT code (65 atoms): 238 s on 16 vCPUs (AMD EPYC)."]}